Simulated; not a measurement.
{"formula": "Cr2O3", "space_group": "R-3c", "property": "an insulator's band gap by Slater's half-occupation idea, a semilocal stand-in for GW", "method": {"name": "the DFT-1/2 method, starting from the crystal as relaxed in r²SCAN+U (U = 1 eV on Cr)", "program": "VASP 6.6.1; Quantum ESPRESSO 7.5 for the free atoms' tabulated potentials", "run_in": "PBEsol-1/2", "in_general": "Ferreira, Marques and Teles's method (2008) adds to PBEsol the change in an atom's potential on losing half an electron, cut off to give the widest gap. It is self-consistent, without spin–orbit coupling. Against Tran and Blaha's measured gaps (2017), ours average 0.3 eV too wide for 32 semiconductors (at worst 1.0), and too narrow for five wide-gap oxides (0.5), seven wide-gap halides (1.0), and copper(I) oxide and halides (0.9). Quantum ESPRESSO's atomic code gives that change in the potential, and VASP the levels. Our own scripts trim the change, add it to the PAW data, choose the shells and radii, and find the band edges.", "caveats": ["The method is poor for magnets. In our tests the gaps of Fe₂O₃, MnO and NiO lay 0.6, 1.6 and 3.3 eV under the measured ones, Cr₂O₃'s wasn't widened, and CoO's and EuO's stayed closed. Both spins have the same correction here, but Doumont, Tran and Blaha (2019) did little better on the first five with one that depends on the spin. It can also err the other way: ferromagnetic GdN got a least direct gap of 1.9 eV, for a measured optical gap of 0.9 (Trodahl et al., 2007)."]}, "notes": ["The method is poor for magnets. In our tests the gaps of Fe₂O₃, MnO and NiO lay 0.6, 1.6 and 3.3 eV under the measured ones, Cr₂O₃'s wasn't widened, and CoO's and EuO's stayed closed. Both spins have the same correction here, but Doumont, Tran and Blaha (2019) did little better on the first five with one that depends on the spin. It can also err the other way: ferromagnetic GdN got a least direct gap of 1.9 eV, for a measured optical gap of 0.9 (Trodahl et al., 2007)."], "values": {"band_gap_in_PBEsol-1/2_in_eV": null, "excess_of_the_least_direct_gap_over_the_band_gap_in_PBEsol-1/2_in_eV": null}, "structure": {"cell": {"a": 4.966, "c": 13.635}, "sites": [["Cr", "12c", 0, 0, 0.1525], ["O", "18e", 0.3057, 0, 0.25]], "relaxed_in": "r²SCAN+U (U = 1 eV on Cr)", "starting_structure": "a measured one from the Crystallography Open Database"}, "notes_on_the_results": {"notes": ["Band gap in PBEsol-1/2, by VASP, on the structure and in the magnetic order that r²SCAN+U gave: no value, since correcting Cr 3d doesn't widen PBEsol's gap of 1.47 eV.", "In plain PBEsol, the valence top's projection on the atoms' orbitals is 85% Cr d and 14% O p.", "The radius was scanned on a coarser k-mesh, where plain PBEsol gives a gap of 1.47 eV. With Cr 3d's potential cut off at 1.31, 1.53 and 1.79 Å, the gap is 1.40, 1.42 and 1.41 eV, so it was left out.", "Band gap in r²SCAN+U itself, by our DFT code in the ground state: 3.03 eV, indirect, from a point near k = (0.2, 0.2, 0) to a point near k = (0, 0.37, 0.67). Here k is in the reciprocal axes of the conventional cell.", "Moments within atomic spheres in PBEsol-1/2: Cr 2.23 μB (r²SCAN+U has 2.40)."]}, "run_times": {"this_calculation": ["VASP, PBEsol-1/2 ground state and band-edge search, with the coarser runs that choose the correction (10 atoms, 98 k-points, spin-polarised): 5.5 min on 16 vCPUs (AMD EPYC)."]}}